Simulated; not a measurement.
{"step": "Ir(cod)(Cp)* + O* → Ir(cyclo[CCHCHCHCH])(cod)* + OH*", "abbreviations": {"cod": "1,5-cyclooctadiene, C8H12", "Cp": "cyclopentadienyl, C5H5"}, "face": "Ir(111)", "about": "Part of a network of reactions for the thermal atomic layer deposition of Ir on itself. The slab was cut from the crystal at rev-vdW-DF2's lattice (a = 3.859 Å), and is 11.1 Å thick, with its lowest 67% of atoms held. In rev-vdW-DF2's tests of this slab with Cl, CO and an adatom, a finer k-mesh than the energies' moved an energy of adsorption by up to 0.02 eV (1.0%), a wider cell (where the site was the same) by 0.05 eV (2.3%), and more held layers by 0.06 eV (2.9%), where the percentages are of those energies' mean size.", "method": "Plane-wave PAW DFT in our DFT code. rev-vdW-DF2 made the structures and vibrations, from starts that learned potentials proposed, and r²SCAN+rVV10, optB88-vdW and RPBE are single points on those structures. optB88-vdW is close kin to rev-vdW-DF2, so their agreement shows little, and RPBE has no dispersion, so it binds large fragments too weakly. A star marks what is adsorbed. Each fragment is alone in its cell on a clean face, where a film that grows is crowded and rough. Energies are electronic, with no zero-point energy unless they say so. The slab is Ir150, with its lowest 100 atoms held, in a cell of 1.61 nm² by 32.5 Å, with a dipole correction. Its k-mesh is 2×2 shifted for structures and 3×3 shifted for energies, which are extrapolated from a Gaussian smearing of 0.2 eV. Each energy had a search for lower electronic states. rev-vdW-DF2's also tested for a magnet, and the other methods have spin only where it found one. Wavenumbers are with the slab held still, so by the reduced mass the stretch of a bond to one of its atoms is too low, by up to about half where that atom is much the lighter. Reactants and products are each at their lowest found, and apart, from runs that aren't among those timed here. For a metal complex that any cycle doses, a whole silane, H2, O2, O3 and N2O, that is only among the forms in which it lands from the gas. Atoms count as bonded within 1.22 times the sum of their covalent radii plus 0.1 Å, and hollows of different stacking aren't told apart.", "search": "The learned potential PET-MAD began 18 scans and 40 guesses with the bonds half made, and refined the lowest, which it also tried at 24 other places. Another learned potential climbed from 32 copies of the lowest tops. DFT tried 3 of the lowest paths, and a lower one may exist. Moves between sites and conformers are taken to be faster than the step. One calculator jumped between all these structures, which is the likely cause of any warning on its trajectory's energy.", "known_errors": ["Against 15 barriers of small molecules on Ru, Rh, Ir and NiAl, derived from measurements (three are those of functionals that match molecular beams, one of them RPBE), the mean absolute error was 0.41 eV (46% of the mean size) in rev-vdW-DF2, 0.50 (55%) in r²SCAN+rVV10, 0.35 (39%) in optB88-vdW and 0.16 (18%) in RPBE. On average rev-vdW-DF2 put the 7 from the gas 0.56 eV (77%) too low, the 5 splittings on the surface 0.29 eV (31%) too low and the 3 recombinations 0.28 eV (22%) too high. In rev-vdW-DF2, 29 differences between them of over 0.2 eV (0.87 on average) were 58% off, and 86% had the right sign. So rev-vdW-DF2 missed our pass mark (0.2 eV and 25%, with differences under 50% off and 85% right in sign). RPBE met it. Trends between faces are barely tested. No measured case had a halogen, a precursor or a large ligand, or was on Mo or a silicide.", "In all 26 whole reactions that were checked against tabulated enthalpies (of metal halides, carbonyls and RuO₄), all four methods put the way from the gaseous precursor to the film too far uphill, by a mean 1.6 to 1.9 eV a molecule (47% to 57% of the mean size). Their spread doesn't show this error, and how it's shared among the steps is unknown.", "A random 162 steps were searched again on PET-MAD alone, about three times as hard and from another seed. In rev-vdW-DF2 its top was over 0.1 eV lower (about 14% of a typical barrier) in 24, and that much higher in 11. Only 10 of the lower ones were converged saddles that lead to the products, and those were at most 0.5 eV lower.", "As a test of the program alone, VASP made r²SCAN+rVV10 single points on the same structures for 1099 steps of smaller fragments without spin. Its barriers differed from our DFT code's by a mean 0.004 eV (0.6% of their mean size), and by at most 0.03."], "outcome": "On the lowest proposed path DFT couldn't converge this step's saddle, so the barrier is only an estimate, which may be too high or too low. The top is no stationary point: DFT relaxed it with its reacting coordinates held where PET-MAD's path was highest, and with springs on any other bond within the adsorbate that was about to part. Its distances from the slab were held too, as a first relaxation slid away from that point or was otherwise unsound. ", "reaction_energy_eV": {"rev-vdW-DF2": -2.56, "r²SCAN+rVV10": -2.85, "optB88-vdW": -2.4, "RPBE": -1.64, "signs": "agree"}, "in_rev-vdW-DF2": {"apart": {"Ir(cod)(Cp)*": "C to 1 Ir", "O*": "O to 3 Ir", "Ir(cyclo[CCHCHCHCH])(cod)*": "Ir to 3 Ir; C to 1 Ir (×5)", "OH*": "O to 2 Ir"}, "at_the_top": {"bonds_to_the_slab_Å": {"C26–Ir(s)": [2.14], "O32–Ir(s)": [2.03, 2.04]}, "own_bonds_Å": {"Ir1–C2": 2.13, "Ir1–C4": 2.14, "C2–C4": 1.44, "C4–C6": 1.53, "C6–C9": 1.54, "Ir1–C12": 2.15, "C9–C12": 1.51, "Ir1–C14": 2.13, "C12–C14": 1.43, "C14–C16": 1.52, "C2–C19": 1.52, "C16–C19": 1.54, "Ir1–C22": 2.27, "Ir1–C24": 2.18, "C22–C24": 1.43, "Ir1–C26": 2.28, "C24–C26": 1.48, "C26–H27": 1.31, "Ir1–C28": 2.28, "C26–C28": 1.47, "Ir1–C30": 2.31, "C22–C30": 1.43, "C28–C30": 1.42}, "bader_charge_e": -0.39, "bader_charges_e": {"Ir1": 0.56, "C2": -0.09, "C4": -0.09, "C6": 0.05, "C9": 0.06, "C12": -0.07, "C14": -0.09, "C16": 0.05, "C19": 0.06, "C22": -0.07, "C24": -0.12, "C26": -0.28, "C28": -0.1, "C30": -0.08, "O32": -0.83}, "work_function_eV": {"clean": 5.75, "with_it": 4.54}, "d_band_centre_of_the_bonded_atoms_when_clean_eV": -2.13, "largest_move_of_a_slab_atom_Å": 0.09, "wavenumbers_cm-1": "956i 20 24 35 51 61 79 114 151 167 187 215 246 256 273 308 318 330 368 393 398 413 478 485 519 552 560 589 640 679 692 775 793 801 803 818 822 827 835 841 865 877 884 890 896 961 973 977 990 995 999 1013 1035 1058 1076 1085 1089 1145 1160 1170 1196 1215 1218 1228 1254 1279 1286 1314 1314 1319 1342 1352 1377 1386 1402 1421 1427 1437 1438 1462 2899 2902 2938 2955 2958 2964 2978 2985 2990 3001 3016 3024 3086 3098 3136 3151"}}, "notes": ["Ir(cod)(Cp)* is taken as it lands from the gas, with no full bond from its Ir to the slab. A form with one may be much lower, and may be the one in which it lands on another face.", "Whatever has over nine atoms other than H is in a wider cell than the rest. Each energy is taken against its own cell's clean slab."], "doubts": ["Some of these results are doubtful; see the notes after them."], "notes_on_the_results": {"doubts": ["Ir(cyclo[CCHCHCHCH])(cod)* has a ring that lies on the slab, and holds its Ir by only one carbon, so it's well on the way to splitting."]}, "run_times": ["a search for a fragment's poses with the learned potential PET-MAD (181 atoms): 1,373 s on 16 vCPUs (AMD EPYC).", "a search for a step's saddles with the learned potential PET-MAD (182 atoms): 6,395 s on 16 vCPUs (AMD EPYC).", "rev-vdW-DF2 search for a saddle and its ends in our DFT code, with the learned potential PET-MAD choosing the steps, 3 runs (182 atoms): 4,486 to 37,469 s each on 16 vCPUs (AMD EPYC, Intel Xeon).", "rev-vdW-DF2 relaxation of a slab in our DFT code (150 atoms): 177 s on 16 vCPUs (AMD EPYC).", "a run of our DFT code that needed more memory, 2 runs (150 to 182 atoms): 257 to 1,212 s each on 16 vCPUs (AMD EPYC, Intel Xeon).", "rev-vdW-DF2 single point on a slab in our DFT code, with a search for lower electronic states, 2 runs (150 to 182 atoms): 876 to 979 s each on 32 vCPUs (AMD EPYC).", "r²SCAN+rVV10 single point on a slab in our DFT code, with a search for lower electronic states, 2 runs (150 to 182 atoms): 796 to 1,931 s each on 16 vCPUs (AMD EPYC).", "optB88-vdW single point on a slab in our DFT code, with a search for lower electronic states, 2 runs (150 to 182 atoms): 234 to 434 s each on 16 vCPUs (AMD EPYC, Intel Xeon).", "RPBE single point on a slab in our DFT code, with a search for lower electronic states, 2 runs (150 to 182 atoms): 158 to 257 s each on 16 vCPUs (AMD EPYC).", "rev-vdW-DF2 single point on a slab in our DFT code, with a search for lower electronic states (150 atoms): 92 s on 16 vCPUs (AMD EPYC).", "searches for saddles and their ends with a learned potential, and not DFT (182 atoms): 33 s on one shared H100.", "rev-vdW-DF2 relaxation of a held top in our DFT code, with the learned potential PET-MAD choosing the steps (182 atoms): 281 s on 16 vCPUs (AMD EPYC).", "rev-vdW-DF2 force constants of an adsorbate by finite differences in our DFT code, 6 runs (182 atoms): 1,384 to 10,728 s each on 16 vCPUs (AMD EPYC, Intel Xeon)."]}